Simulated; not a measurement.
{"title": "Diffusion of Au through CsCl-type RuSi, by Ru vacancies", "series": ["Au in silicides, on a metal's site", "Guests in CsCl-type RuSi, on the Ru site"], "method": "Plane-wave PAW DFT in our DFT code, in a neutral periodic cell of the ideal crystal, of fixed size, at 0 K, with no zero-point energy or spin–orbit coupling. The learned potential PET-OMat-S 1.0 proposed starting structures, and gives none of the values. r²SCAN relaxed them with quicker settings: a 2×2×2 k-mesh, a smearing of 0.2 eV, coarser grids, larger cores for a host's late metals, and plane waves that fade out around 390 eV. r²SCAN's energies are single points at those structures, on a 6×6×6 mesh (interpolated from a coarser one) with that cutoff at 450 eV and a search for lower electronic and magnetic states, and are extrapolated from a smearing of 0.1 eV to none. PBEsol, RPBE and optB86b-vdW gave single points on the coarse mesh, with spin only where r²SCAN has moments and with those structures stretched to each one's own lattice, and take r²SCAN's correction for the mesh.", "search": "The potential found 6 forms and tried 56 paths between them. r²SCAN then made 10 relaxations, screened the saddles that could matter by single points, and made 6 climbing-image elastic bands, from bent starts. No saddle's vibrations were calculated. The search allows one vacancy, within 5.3 Å of the guest, and at most one host atom on a wrong site, so it leaves out clusters of vacancies. This is diffusion through the perfect lattice, while in a real film grain boundaries are often much faster.", "definitions": "The migration barrier is the highest saddle of the lowest path found on which the guest can travel without end, over the defect's lowest form. The pair has to travel as a whole, so the vacancy must also get round the guest, or leave it and come back. A binding energy is positive where the two attract. The activation energies are the highest saddle over the lone guest on its site, with and without the cost of making the vacancy, and hold at low temperature while few guests are paired. But where a vacancy costs less than the binding energy, most guests on these sites are paired in equilibrium, so the one with equilibrium vacancies counts from the pair, and equals the migration barrier. Clusters aren't allowed for. A guest that prefers another sort of site has to pay that difference too. A removed host atom goes to a reservoir at either of two limits. Each is where the host meets that pure element (hexagonal close-packed Ru; diamond-cubic Si) or, if that comes first, where the other element's vacancies cost nothing. Each method has its own limits, which are named as in r²SCAN. These are outer bounds, which ignore antisites, the host's other compounds and any that the guest would form. A relaxation volume is by how much the defect would swell a free crystal, and directions are on the conventional cell's three axes.", "known_errors": "Against measurements, the main method's activation energies with equilibrium vacancies, taken at a pure element's chemical potential or midway between the two and not at these records' narrower limits, were 51% off on average (2.25 eV, and at worst 101% too high, for Mo in MoSi₂) for 10 cases in TiC, ZrC, NbC, NiAl, MoSi₂, TiSi₂, CoSi₂ and TiN, and 9 were too high. That misses our mark for the values. The other functionals erred alike. The cell's size and the search's limits explain a part. The rest, which wasn't tested, is probably that real samples are off stoichiometry, and diffuse by clusters of defects or along boundaries. So diffusion in a real film may be many decades faster. The barrier wasn't checked apart from the other terms. In tests, a final mesh 1.6 times as dense moved 9 barriers by 0.01 eV on average (0.4% of their size, and 0.03 eV at most), and 21 vacancies' formation energies by 0.03 eV on average (1.4% of their size, and 0.13 eV at most). Cells of twice the size moved 14 barriers by 0.09 eV on average (3.0% of their size, and 0.39 eV at most), and 12 vacancies' formation energies by 0.07 eV on average (2.3% of their size, and 0.29 eV at most). VASP in our DFT code's place moved 7 barriers by 0.01 eV on average (0.3% of their size, and 0.02 eV at most), and 4 vacancies' formation energies by 0.01 eV on average (0.3% of their size, and 0.02 eV at most). The search can miss a lower path or form. Of 53 routes that a test searched again, twice as hard and with other potentials, 4 ended with a saddle or a resting form over 0.1 eV lower, and 2 with one that much higher, by up to 23% of the barrier. Binding energies are less sure in proportion. The denser mesh moved 7 of them by 0.03 eV on average (9% of their size, and 0.06 eV at most), and the larger cells moved 10 by 0.04 eV (10%, and 0.14 eV at most).", "doubts": ["Some of these results are doubtful; see the notes after them."], "host": {"name": "CsCl-type RuSi", "structure": "CsCl type", "space_group": "Pm-3m (221)", "r²SCAN lattice constants, Å": [2.914, 2.914, 2.914], "r²SCAN bulk modulus, GPa": 279, "supercell": "108 sites, at least 12.36 Å from their images", "formation energy, eV per atom": {"r²SCAN": -0.65, "PBEsol": -0.71, "RPBE": -0.6, "optB86b-vdW": -0.59}, "r²SCAN mean Bader charges, e": {"Ru": -0.78, "Si": 0.78}, "r²SCAN chemical potentials, in eV from the pure elements'": {"Si-rich": {"Ru": -1.3, "Si": 0.0}}}, "values": {"migration barrier, eV": {"r²SCAN": 3.98, "PBEsol": 3.91, "RPBE": 3.57, "optB86b-vdW": 3.7}, "vacancy's formation energy, eV": {"against pure Ru": {"r²SCAN": 1.98, "PBEsol": 2.03, "RPBE": 1.86, "optB86b-vdW": 1.89}, "Ru-rich (where Si vacancies cost nothing)": {"PBEsol": 1.52, "RPBE": 1.13, "optB86b-vdW": 1.31}, "Si-rich": {"r²SCAN": 0.68, "PBEsol": 0.6, "RPBE": 0.66, "optB86b-vdW": 0.71}}, "activation energy with equilibrium vacancies, eV": {"Ru-rich (where Si vacancies cost nothing)": {"r²SCAN": 4.32, "PBEsol": 4.91, "RPBE": 4.2, "optB86b-vdW": 4.52}, "Si-rich": {"r²SCAN": 4.05, "PBEsol": 3.99, "RPBE": 3.73, "optB86b-vdW": 3.92}}, "binding energy of the lowest pair, eV": {"r²SCAN": 0.61, "PBEsol": 0.52, "RPBE": 0.5, "optB86b-vdW": 0.49}, "activation energy at a fixed concentration of vacancies, eV": {"r²SCAN": 3.37, "PBEsol": 3.39, "RPBE": 3.07, "optB86b-vdW": 3.21}, "r²SCAN binding energy of a pair 5.05 Å apart, partly with the quicker settings, eV": 0.47, "the path's highest hop that moves the guest": {"in which": "the guest moves 2.86 Å", "its top over the lowest pair, eV": {"r²SCAN": 2.05, "PBEsol": 2.13, "RPBE": 1.86, "optB86b-vdW": 1.92}}, "directions": "That barrier is for travel in all three dimensions."}, "rates": {"about": "Each is log₁₀ of a rate in s⁻¹, as ν exp(−E/kT) with that functional's energy. ν is 4.6 THz, the frequency in a sine-shaped well of the limiting hop's r²SCAN height, length and mass. That leaves out the entropy and the number of equivalent hops, which can add two or more decades, and an error of 0.1 eV is 0.75 decades at 400 °C.", "one pair's passages over the highest saddle": {"100 °C": {"r²SCAN": -41.1, "PBEsol": -40.2, "RPBE": -35.5, "optB86b-vdW": -37.3}, "400 °C": {"r²SCAN": -17.1, "PBEsol": -16.6, "RPBE": -14.0, "optB86b-vdW": -15.0}, "800 °C": {"r²SCAN": -6.0, "PBEsol": -5.7, "RPBE": -4.1, "optB86b-vdW": -4.7}}}, "the lowest form, in r²SCAN": {"form": "The guest is on a site of Ru, 0.02 Å from its centre. Empty site: Ru (2.9 Å from the guest).", "guest's nearest atoms' distances, Å": {"Si": [2.61, 2.61, 2.61, 2.61, 2.64, 2.64, 2.64, 2.64], "Ru": [2.89, 2.89, 2.89, 2.89, 2.91]}, "guest's Bader charge, e": -0.94, "guest's Bader volume, Å³": 18.0, "guest's moment, μB": 0.0, "relaxation volume, Å³": 2.3, "atoms around the guest (x y z from it, Å)": "Si -1.49 1.49 1.54; Si -1.49 -1.49 1.54; Si 1.49 1.49 1.54; Si 1.49 -1.49 1.54; Si -1.52 1.52 -1.54; Si -1.52 -1.52 -1.54; Si 1.52 1.52 -1.54; Si 1.52 -1.52 -1.54; Ru 0.00 2.89 -0.02; Ru 0.00 -2.89 -0.02; Ru 2.89 0.00 -0.02; Ru -2.89 0.00 -0.02; Ru 0.00 0.00 -2.91"}, "the highest saddle, in r²SCAN": {"on a hop in which": "an atom of Ru moves 2.9 Å", "that atom's nearest atoms' distances, Å": {"Si": [2.19, 2.19, 2.37, 2.37]}, "guest's nearest atoms' distances, Å": {"Si": [2.58, 2.58, 2.61, 2.61, 2.62, 2.62, 2.62, 2.62], "Ru": [2.85, 2.86, 2.86, 2.89, 3.06]}, "guest's Bader charge, e": -0.92, "guest's Bader volume, Å³": 17.6, "guest's moment, μB": 0.0, "relaxation volume, Å³": 9.2, "atoms around the guest (x y z from it, Å)": "Si -1.48 -1.52 -1.48; Si -1.48 1.52 -1.48; Si 1.46 -1.44 1.61; Si 1.46 1.44 1.61; Si -1.47 -1.48 1.59; Si -1.47 1.48 1.59; Si 1.61 -1.48 -1.45; Si 1.61 1.48 -1.45; Ru 0.06 0.00 -2.85; Ru 0.09 -2.86 0.07; Ru 0.09 2.86 0.07; Ru -2.89 0.00 0.06; Ru -0.04 0.00 3.06"}, "path": {"about": "Energies here are r²SCAN's with the quicker settings, over form A, which is the lowest with the final ones. These hops can be repeated without end, and each round advances the guest by 1.68 Å along [1 1 1] on average.", "forms": {"A": {"energy, eV": 0.0, "form": "The guest is on a site of Ru, 0.02 Å from its centre. Empty site: Ru (2.9 Å from the guest)."}, "B": {"energy, eV": 0.25, "form": "The guest is on a site of Ru, 0.01 Å from its centre. Empty site: Ru (4.1 Å from the guest)."}}, "hops": [{"from": "A", "to": "B", "in which": "an atom of Ru moves 2.9 Å", "top, eV": 3.78}, {"from": "B", "to": "A", "in which": "an atom of Ru moves 2.9 Å", "top, eV": 3.78}, {"from": "A", "to": "A", "in which": "the guest moves 2.86 Å", "top, eV": 2.06}]}, "notes_on_the_results": {"doubts": ["In r²SCAN the guest and a vacancy on the Ru sites still attract by 0.47 eV when 5.05 Å apart. If that comes from the cell's size, that site's solution, binding and activation energies are off by up to as much.", "A host atom's hop limits the path, and atoms can take wrong sites well under its top. Cycles with two host atoms on wrong sites weren't tried, so the barrier is an upper bound."]}, "run_times": ["r²SCAN relaxation of the perfect supercell, in our DFT code (108 atoms): 90 s on 16 vCPUs (Intel Xeon).", "r²SCAN single points at the full cutoff, on the fine mesh with a search for lower electronic states, and on the coarse mesh, in our DFT code, 7 runs (107 to 108 atoms): 42 to 54 s each on one H100.", "single points in PBEsol, RPBE, optB86b-vdW, in our DFT code, 4 runs (107 to 108 atoms): 10 to 20 s each on one H100.", "relaxations of a reference crystal or molecule in each functional, in our DFT code, 8 runs (1 to 8 atoms): 6 to 14 s each on 8 vCPUs (AMD EPYC, Intel Xeon).", "a search for forms and paths with the learned potential PET-OMat-S 1.0, which only proposes structures (107 atoms): 627 s on 8 vCPUs (Intel Xeon).", "a stretch of the search for the lowest path, which is many r²SCAN relaxations and elastic bands, in our DFT code (107 atoms): 138 s on one H100.", "a search for single sites' forms with the learned potential PET-OMat-S 1.0, which only proposes structures, 2 runs (107 to 108 atoms): 92 to 286 s each on 4 vCPUs (AMD EPYC, Intel Xeon).", "r²SCAN relaxations of one site, in our DFT code, 2 runs (107 to 108 atoms): 37 to 54 s each on 8 vCPUs (AMD EPYC, AMD EPYC 9755)."]}